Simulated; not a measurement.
{"formula": "BaSe2", "space_group": "C2/c", "property": "vacancy", "of": {"defect": "Se vacancy", "charge": 0}, "method": {"name": "r²SCAN+rVV10 supercell, relaxed in a fixed cell", "program": "dft", "known_error": "In 25 pure metals the vacancy's energy was 0.3 eV from the measured one on average and up to 1.1 eV off, and five vacancies other than O's in compounds with a gap were 0.2 to 1.1 eV too low; no alloy or metallic compound was checked, and of magnetic compounds only two oxides, whose O vacancies were 0.3 and 0.9 eV too high."}, "notes": ["It is in a supercell of 72 atoms that repeats every 14.4 Å.", "In the compound the chemical potential of Se is at most its element's, and wherever it is lower, the vacancy costs less by as much.", "Only the neutral defect was calculated, though in a crystal with a gap a charged one may cost less."], "caution": "The crystal's structure or ground state is in some doubt; see the notes after the results.", "values": {"formation_energy_with_its_atom_put_in_its_element_eV": 0.97, "the_same_with_no_atom_moved_eV": 1.36, "element_as": "trigonal Se (space group P3_121)", "change_of_net_moment_muB": 0.0}, "structure": {"cell": {"a": 9.775, "b": 4.915, "c": 9.314, "beta": 117.87}, "sites": [["Ba", "4e", 0, 0.1279, 0.25], ["Se", "8f", 0.1567, 0.3711, 0.0271]], "relaxed_in": "r²SCAN+rVV10", "starting_structure": "a measured one from the Crystallography Open Database"}, "ground_state": {"method": "r²SCAN+rVV10", "program": "dft", "energy_above_hull_meV_per_atom": 11, "magnetic_order": "none"}, "notes_on_the_results": {"notes": ["Relaxing moves the nearest atom, Se, by 0.94 Å inwards.", "The crystal's gap in r²SCAN+rVV10 is 1.03 eV, and the vacancy leaves no level deep in it, and no free electrons or holes.", "A learned potential (PET-OMat) gave DFT its first guess, and found no other low minimum by pushing the atoms around this vacancy. From the undistorted crystal, DFT reached the same energy.", "The remaining notes are on the crystal's structure and ground state.", "At its size, the gap in r²SCAN+rVV10 is typically 20 to 40% too narrow, by our tests, and can be under half the real one."]}, "run_times": {"this_property": ["The learned potential PET-OMat, relaxations of a supercell with a vacancy (71 atoms, 1 defect position): 41 s on 16 vCPUs (AMD EPYC).", "r²SCAN+rVV10 relaxation in a fixed cell, 3 runs (4 k-points): from 55 s (72 atoms, 5 steps) to 82 s (71 atoms, 10 steps) on 16 vCPUs (AMD EPYC), summing to 3.5 min.", "r²SCAN+rVV10 single point, 6 runs (71 atoms): from 32 s (4 k-points) to 68 s (8 k-points) on 16 vCPUs (AMD EPYC), summing to 5.5 min.", "r²SCAN+rVV10 single point, 2 runs (6 atoms): 6 s (48 k-points) and 8 s (96 k-points) on 4 vCPUs (AMD EPYC).", "Together these used 2.6 vCPU-hours.", "Its runs, timed or not, include those on the perfect crystal, but not any shared ones behind its element's energy."]}}